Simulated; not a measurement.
{"conductor": "Mo (bcc)", "boundary": "Σ5 (001) twist boundary", "disorientation_deg": 36.9, "guest": "F", "series": ["The resistance that guests add to the Σ5 (001) twist boundary of Mo (bcc)", "The resistance that F adds to conductors' grain boundaries"], "method": "Landauer transmission at zero bias between two semi-infinite perfect crystals, from plane-wave PAW DFT in our DFT code, in r²SCAN, PBEsol and LAK (the meta-GGA of Lebeda, Aschebrock and Kümmel), all on one structure. The junction's potential comes from a slab of 167 atoms, with about 15 Å or more of each crystal, k-points that span 38 Å or more, a Gaussian smearing of 0.1 eV and no search for lower electronic states. Each crystal's potential comes from a bulk run of its own. The plane waves fade out smoothly around 570 eV in r²SCAN, 510 eV in PBEsol and 570 eV in LAK. The conductance per area, G, is averaged over the electrons' energies at 300 K, with the atoms at rest, and is summed over 600 inequivalent k-points in r²SCAN, which the program refined. With G₁ and G₂ the perfect crystals' ballistic conductances, the specific resistance is 1/G − (1/G₁ + 1/G₂)/2, a formula that takes the arriving electrons' directions to be randomised. 1 fΩ m² is 10⁻¹⁵ Ω m². Those sizes and methods are of the cell with 2.01 guests per nm². The clean boundary has the same cutoffs, in its own repeat.", "structure_found_by": "The clean boundary is flat, ordered and at 0 K. 1,030 trials on interatomic potentials, ranked by the learned potential PET-MAD, proposed its forms. r²SCAN relaxed the best in a periodic bicrystal, whose boundaries are about 13 Å apart, and this is the lowest that ended soundly, or the simplest that ties with it. It was then set between two perfect crystals at r²SCAN's lattice, which were held at the offset of that bicrystal's grains, and r²SCAN relaxed the 21 Å between them again, in a slab with about 7 Å or more of each. At 1.01 guests per nm², a learned potential proposed the guest's sites, r²SCAN relaxed 8 of them, and the lowest sound one was taken. Each denser cell starts from that site in a smaller repeat, with no new search, so it needn't be the lowest form at its coverage, and whether it would form wasn't calculated. Every cell was relaxed as a bicrystal with guests at one of its two boundaries, whose grains could part and slide, and then between perfect crystals as the clean one was. The guests are an ordered array, and not a random one. The dilute guest had no moment over 0.1 μB, so no cell has spin.", "tests": "On 15 ordered grain boundaries in 11 conductors, 25 Å of each crystal in the slab changed the resistance by at most 0.5%. Relaxing a region about 10 Å thicker around each of those boundaries changed its resistance by at most 2%. As a second code, SIESTA with TBtrans repeated 200 of our smaller ordered boundaries in PBEsol, on the same structures and by the same formula. Of those, 95 had a guest, and 183 were drawn at random. It gave no result on 2 more. Our DFT code's whole resistance differed from SIESTA's by a median 1.3%, and by at most 20%. In seven null tests, in which the guest was the host's own atom in a shaken supercell, the resistance came within 1.5% of the clean boundary's, and our margin for a real change is twice that. Without the refined run, what the guests add in the main method moved by a median 0.2% of the clean boundary's resistance, and by at most 3%, in 51 cells of 19 cases. A null test at copper's coherent twin was then 3.6% off, so without that run the margin is 7% at a boundary that reflects under a tenth.", "lab_check": "We found no usable measurement of what a known amount of an impurity adds to a boundary's resistance. On elemental metals' clean boundaries this method missed its lab check, as in earlier studies, since real polycrystals resisted up to several times as much.", "the_dilute_site": {"about": "In r²SCAN, PBEsol and RPBE, on r²SCAN's structures, scaled to each method's lattice, at a fixed length and at 0 K. A negative energy favours the boundary over the guest's lowest site in the bulk. In 20 tests, twice the area moved such an energy by about 0.04 eV on average (3 to 6% of the mean size), and by 0.2 eV at most. The lab check above isn't of these energies.", "sort": "an added atom", "distance_from_the_boundary's_plane_A": 0.36, "segregation_energy_eV": {"r²SCAN": -2.46, "PBEsol": -2.27, "RPBE": -2.15}}, "by_coverage": [{"guests_per_nm2": 1.01, "guests'_spacing_along_their_rows_and_between_those_A": [10.0, 9.9], "doubts": ["Some of these results are doubtful; see the notes after them."], "results": {"r²SCAN": {"specific_resistance_fOhm_m2": 1.2, "conductance_per_fOhm_m2": 0.4987, "perfect_crystal's_ballistic_conductance_per_fOhm_m2": 1.24, "percent_of_channels_reflected": 59.7, "percent_that_must_reflect_for_want_of_a_channel_at_the_same_wavevector_of_this_cell": 4.0, "program's_estimate_of_the_k_sum's_error_in_the_conductance_percent": 0.6}, "PBEsol": {"specific_resistance_fOhm_m2": 1.13, "conductance_per_fOhm_m2": 0.521, "perfect_crystal's_ballistic_conductance_per_fOhm_m2": 1.27, "percent_of_channels_reflected": 59.0, "percent_that_must_reflect_for_want_of_a_channel_at_the_same_wavevector_of_this_cell": 4.0, "program's_estimate_of_the_k_sum's_error_in_the_conductance_percent": 0.7}, "LAK": {"specific_resistance_fOhm_m2": 1.29, "conductance_per_fOhm_m2": 0.4701, "perfect_crystal's_ballistic_conductance_per_fOhm_m2": 1.2, "percent_of_channels_reflected": 60.7, "percent_that_must_reflect_for_want_of_a_channel_at_the_same_wavevector_of_this_cell": 3.0, "program's_estimate_of_the_k_sum's_error_in_the_conductance_percent": 0.7}}, "clean_boundary's_specific_resistance_fOhm_m2": {"r²SCAN": 1.12, "PBEsol": 1.07, "LAK": 1.19}, "added_resistance_fOhm_m2": {"r²SCAN": 0.08, "PBEsol": 0.06, "LAK": 0.1}, "added_as_percent_of_the_clean": {"r²SCAN": 7, "PBEsol": 6, "LAK": 9}, "agreement": "All 3 methods with a value have it raise the resistance, by 6% to 9%.", "in_r²SCAN": {"guest's_neighbours_within_1.25_times_its_shortest_bonds_A": {"Mo": [2.29, 2.29, 2.29, 2.39, 2.39, 2.51, 2.51]}, "widening_over_the_clean_boundary_A": 0.07, "grains'_slide_from_the_start_A": 0.0, "largest_change_in_a_distance_under_3.5_A_from_the_start_A": 0.03, "guest's_Bader_charge_e": -0.83}, "notes_on_the_results": {"doubts": ["In r²SCAN and PBEsol and LAK this cell or the clean one lacks the second, refined self-consistent run, so their difference is less sure.", "In the transmission's longer slab r²SCAN leaves a force of 0.12 eV/Å on a relaxed atom."]}}, {"guests_per_nm2": 2.01, "guests'_spacing_along_their_rows_and_between_those_A": [7.0, 7.1], "doubts": ["Some of these results are doubtful; see the notes after them."], "results": {"r²SCAN": {"specific_resistance_fOhm_m2": 1.39, "conductance_per_fOhm_m2": 0.455, "perfect_crystal's_ballistic_conductance_per_fOhm_m2": 1.24, "percent_of_channels_reflected": 63.2, "percent_that_must_reflect_for_want_of_a_channel_at_the_same_wavevector_of_this_cell": 7.0, "program's_estimate_of_the_k_sum's_error_in_the_conductance_percent": 0.8}, "PBEsol": {"specific_resistance_fOhm_m2": 1.31, "conductance_per_fOhm_m2": 0.4775, "perfect_crystal's_ballistic_conductance_per_fOhm_m2": 1.27, "percent_of_channels_reflected": 62.5, "percent_that_must_reflect_for_want_of_a_channel_at_the_same_wavevector_of_this_cell": 7.0, "program's_estimate_of_the_k_sum's_error_in_the_conductance_percent": 0.7}, "LAK": {"specific_resistance_fOhm_m2": 1.49, "conductance_per_fOhm_m2": 0.4305, "perfect_crystal's_ballistic_conductance_per_fOhm_m2": 1.2, "percent_of_channels_reflected": 64.0, "percent_that_must_reflect_for_want_of_a_channel_at_the_same_wavevector_of_this_cell": 6.0, "program's_estimate_of_the_k_sum's_error_in_the_conductance_percent": 0.7}}, "clean_boundary's_specific_resistance_fOhm_m2": {"r²SCAN": 1.12, "PBEsol": 1.07, "LAK": 1.19}, "added_resistance_fOhm_m2": {"r²SCAN": 0.27, "PBEsol": 0.24, "LAK": 0.3}, "added_as_percent_of_the_clean": {"r²SCAN": 24, "PBEsol": 22, "LAK": 25}, "agreement": "All 3 methods with a value have it raise the resistance, by 22% to 25%.", "in_r²SCAN": {"guest's_neighbours_within_1.25_times_its_shortest_bonds_A": {"Mo": [2.3, 2.3, 2.3, 2.3, 2.34, 2.5, 2.51]}, "widening_over_the_clean_boundary_A": 0.1, "grains'_slide_from_the_start_A": 0.01, "largest_change_in_a_distance_under_3.5_A_from_the_start_A": 0.19, "guest's_Bader_charge_e": -0.83}, "notes_on_the_results": {"doubts": ["In r²SCAN and PBEsol and LAK this cell or the clean one lacks the second, refined self-consistent run, so their difference is less sure.", "In the transmission's longer slab r²SCAN leaves a force of 0.12 eV/Å on a relaxed atom."]}}], "the_boundary": {"about": "In r²SCAN, for the clean boundary in the periodic bicrystal. A bond joins atoms within 3.8 Å. An atom is disturbed if its neighbours lie, as a root mean square, over a tenth of the shortest bond from their places in either grain.", "lattice_constants_A": [3.151, 3.151, 3.151], "energy_J_m2": 2.285, "excess_volume_A3_per_A2": 0.18, "repeat's_area_A2": 49.6, "the_boundary's_plane_is": "no mirror or glide plane", "disturbed_atoms_per_nm2": 36.3, "net_bonds_missing_per_nm2": 8.1, "shortest_distances_A": {"bicrystal": {"Mo–Mo": 2.51}, "bulk": {"Mo–Mo": 2.73}}}, "structure_at_2.01_guests_per_nm2": {"guest's_place_among_the_atoms_between_counted_from_0": 32, "repeat_in_the_plane_A": [[4.9818, -4.9818, 0.0], [4.9818, 4.9818, 0.0]], "lower_crystal": {"fills_the_heights_below_A": 2.612, "vectors_A": [[2.9891, -0.9964, 0.0], [0.9964, 2.9891, 0.0], [-1.9927, -0.9964, 1.5754]], "atoms_A": [["Mo", 1.495, -0.502, 6.55]]}, "atoms_between_A": [["Mo", 5.481, 1.491, 3.404], ["Mo", 1.494, -0.502, 3.406], ["Mo", 2.493, 2.487, 3.41], ["Mo", 8.469, 0.494, 3.41], ["Mo", 4.486, -1.499, 3.406], ["Mo", 3.485, 0.496, 4.963], ["Mo", 4.484, 3.482, 4.974], ["Mo", 5.481, -3.491, 4.965], ["Mo", 6.477, -0.501, 4.974], ["Mo", 2.494, -2.497, 4.963], ["Mo", 1.493, -0.501, 6.551], ["Mo", 4.487, -1.501, 6.551], ["Mo", 5.481, 1.49, 6.559], ["Mo", 2.496, 2.491, 6.568], ["Mo", 8.466, 0.489, 6.568], ["Mo", 3.477, 0.494, 8.095], ["Mo", 5.481, -3.492, 8.105], ["Mo", 2.503, -2.496, 8.095], ["Mo", 6.477, -0.492, 8.15], ["Mo", 4.485, 3.472, 8.15], ["Mo", 1.475, -0.502, 9.668], ["Mo", 4.506, -1.501, 9.668], ["Mo", 5.481, 1.49, 9.688], ["Mo", 7.494, -2.456, 9.739], ["Mo", 8.451, 0.453, 9.739], ["Mo", 3.433, 0.513, 11.092], ["Mo", 2.55, -2.515, 11.094], ["Mo", 5.482, -3.493, 11.183], ["Mo", 4.712, 3.362, 11.433], ["Mo", 6.25, -0.384, 11.432], ["Mo", 7.49, -2.26, 12.723], ["Mo", 8.453, 0.255, 12.724], ["F", 2.99, -0.997, 12.77], ["Mo", 4.889, -2.139, 13.385], ["Mo", 1.086, 0.135, 13.387], ["Mo", 6.642, 2.005, 13.558], ["Mo", 4.321, 0.972, 13.557], ["Mo", 6.151, -0.194, 14.903], ["Mo", 4.812, 3.171, 14.905], ["Mo", 2.991, -1.002, 15.11], ["Mo", 1.978, 1.906, 15.136], ["Mo", 4.004, -3.91, 15.136], ["Mo", 6.932, 1.995, 16.566], ["Mo", 4.032, 0.982, 16.566], ["Mo", 4.97, -1.995, 16.621], ["Mo", 1.012, -0.01, 16.621], ["Mo", 7.973, -1.002, 16.639], ["Mo", 4.978, 2.99, 18.156], ["Mo", 5.986, -0.013, 18.156], ["Mo", 2.991, -1.003, 18.179], ["Mo", 3.984, -3.98, 18.201], ["Mo", 1.999, 1.975, 18.201], ["Mo", 6.973, 1.985, 19.734], ["Mo", 3.993, 0.991, 19.734], ["Mo", 4.984, -1.996, 19.75], ["Mo", 7.974, -1.003, 19.755], ["Mo", 0.999, -0.01, 19.75], ["Mo", 1.997, 1.983, 21.334], ["Mo", 5.982, -0.008, 21.328], ["Mo", 4.984, 2.983, 21.328], ["Mo", 3.987, -3.989, 21.335], ["Mo", 2.992, -1.003, 21.329], ["Mo", 0.999, -0.009, 22.895], ["Mo", 4.986, -1.998, 22.895], ["Mo", 3.988, 0.99, 22.892], ["Mo", 7.974, -1.003, 22.899], ["Mo", 6.979, 1.985, 22.893]], "upper_crystal": {"fills_the_heights_above_A": 23.689, "vectors_A": [[2.9891, 0.9964, 0.0], [-0.9964, 2.9891, 0.0], [-0.9964, -1.9927, 1.5754]], "atoms_A": [["Mo", 2.993, 3.978, 19.75]]}}, "run_times": ["r²SCAN relaxation between two leads, in our DFT code (106 atoms): 16 s on one H200.", "r²SCAN relaxation of a bicrystal and its third vector, in our DFT code, 4 runs (82 to 165 atoms): 52 to 382 s each on 32 vCPUs (AMD EPYC 9755, Intel Xeon).", "r²SCAN relaxation between two leads, in our DFT code, 2 runs (107 to 213 atoms): 370 to 1,846 s each on 32 vCPUs (Intel Xeon).", "r²SCAN transmission in our DFT code (333 atoms): 877 s on one H100.", "PBEsol transmission in our DFT code, 3 runs (166 to 333 atoms): 233 to 674 s each on one H100.", "LAK transmission in our DFT code, 3 runs (166 to 333 atoms): 234 to 833 s each on one H100.", "r²SCAN transmission in our DFT code, 2 runs (166 to 167 atoms): 3,458 to 3,735 s each on 32 vCPUs (Intel Xeon)."]}